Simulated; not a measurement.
{"series": "Wurtzites with 2 Si on cation sites and 2 C on anion sites, in a cell of 48 formula units, stress-free", "what_changes": "the host", "about": "These values are gathered from the members' own records, and the series may have further members that aren't given here. A pair of members is compared in the methods that have both. The methods disagree on it if two put it in opposite orders, each by more than any stated margin, and it's otherwise too close to tell if one is within that margin. Signs are counted likewise. A percentage is null where the mean size is within the margin. Agreement between methods doesn't show that they're right.", "quantities": [{"quantity": "the rock salt phase's energy over the wurtzite phase's, in meV per formula unit", "methods_and_checks": ["DFT, from structures that the learned potential PET-MAD proposed. Each semilocal functional has its own relaxations, and any other method is a single point on those of r²SCAN+rVV10. Rock salt's cations are always quasi-random. The nearest checks against measurements follow, for r²SCAN+rVV10. The dopant's share past which rock salt is lower than wurtzite, against where it first appears in films: 33% off on 4 values (mark 25%). This missed our marks. It's 49% against 35 to 40% in AlScN, 37% against 58% in ZnMgO, and 19% against 30% in AlCrN."], "members": [{"member": "AlN", "r²SCAN+rVV10": 355.1, "r²SCAN": 396.4, "PBEsol": 255.4, "LDA": 242.6, "HSE06": 342.8}, {"member": "Al0.75Sc0.25N", "r²SCAN+rVV10": 208.2, "r²SCAN": 252.0, "PBEsol": 119.8, "LDA": 100.1, "HSE06": 210.2}, {"member": "Al0.67Sc0.33N", "r²SCAN+rVV10": 157.2, "r²SCAN": 202.1, "PBEsol": 74.0, "LDA": 52.4, "HSE06": 164.3}], "agreement": {"margin": 2.0, "all methods": {"on_each_member's_sign": {"agree": 3, "disagree": 0}, "on_each_pair's_order": {"agree": 3, "disagree": 0}}, "r²SCAN against r²SCAN+rVV10": {"on_each_member's_sign": {"agree": 3, "disagree": 0}, "on_each_pair's_order": {"agree": 3, "disagree": 0}, "mean_difference": 43.3, "mean_absolute_difference_as_percent_of_the_mean_size": 18.0, "mean_absolute_difference_in_changes_between_members_as_percent_of_their_mean_size": 1.8}, "PBEsol against r²SCAN+rVV10": {"on_each_member's_sign": {"agree": 3, "disagree": 0}, "on_each_pair's_order": {"agree": 3, "disagree": 0}, "mean_difference": -90.4, "mean_absolute_difference_as_percent_of_the_mean_size": 37.7, "mean_absolute_difference_in_changes_between_members_as_percent_of_their_mean_size": 8.3}, "LDA against r²SCAN+rVV10": {"on_each_member's_sign": {"agree": 3, "disagree": 0}, "on_each_pair's_order": {"agree": 3, "disagree": 0}, "mean_difference": -108.0, "mean_absolute_difference_as_percent_of_the_mean_size": 45.2, "mean_absolute_difference_in_changes_between_members_as_percent_of_their_mean_size": 3.9}, "HSE06 against r²SCAN+rVV10": {"on_each_member's_sign": {"agree": 3, "disagree": 0}, "on_each_pair's_order": {"agree": 3, "disagree": 0}, "mean_difference": -1.07, "mean_absolute_difference_as_percent_of_the_mean_size": 3.0, "mean_absolute_difference_in_changes_between_members_as_percent_of_their_mean_size": 9.8}}}, {"quantity": "the wurtzite phase's gap, in eV", "methods_and_checks": ["DFT, from structures that the learned potential PET-MAD proposed. Each semilocal functional has its own relaxations, and any other method is a single point on those of r²SCAN+rVV10. The gap counts a defect's level. The nearest checks against measurements follow. The HSE06 gap, against AlScN, AlBN, AlYN and ZnMgO films: 12% off on 13 values (mark 10%); the changes are 39% off; 7 of 8 go the right way. This missed our marks."], "members": [{"member": "AlN", "r²SCAN+rVV10": 4.39, "r²SCAN": 4.4, "PBEsol": 3.69, "LDA": 3.97, "HSE06": 5.08}, {"member": "Al0.75Sc0.25N", "r²SCAN+rVV10": 3.31, "r²SCAN": 3.33, "PBEsol": 2.9, "LDA": 2.86, "HSE06": 4.15}, {"member": "Al0.67Sc0.33N", "r²SCAN+rVV10": 2.53, "r²SCAN": 2.56, "PBEsol": 2.12, "LDA": 2.05, "HSE06": 3.34}], "agreement": {"margin": 0.03, "all methods": {"on_each_member's_sign": {"agree": 3, "disagree": 0}, "on_each_pair's_order": {"agree": 3, "disagree": 0}}, "r²SCAN against r²SCAN+rVV10": {"on_each_member's_sign": {"agree": 3, "disagree": 0}, "on_each_pair's_order": {"agree": 3, "disagree": 0}, "mean_difference": 0.02, "mean_absolute_difference_as_percent_of_the_mean_size": 0.6, "mean_absolute_difference_in_changes_between_members_as_percent_of_their_mean_size": 1.1}, "PBEsol against r²SCAN+rVV10": {"on_each_member's_sign": {"agree": 3, "disagree": 0}, "on_each_pair's_order": {"agree": 3, "disagree": 0}, "mean_difference": -0.507, "mean_absolute_difference_as_percent_of_the_mean_size": 14.9, "mean_absolute_difference_in_changes_between_members_as_percent_of_their_mean_size": 15.6}, "LDA against r²SCAN+rVV10": {"on_each_member's_sign": {"agree": 3, "disagree": 0}, "on_each_pair's_order": {"agree": 3, "disagree": 0}, "mean_difference": -0.45, "mean_absolute_difference_as_percent_of_the_mean_size": 13.2, "mean_absolute_difference_in_changes_between_members_as_percent_of_their_mean_size": 3.2}, "HSE06 against r²SCAN+rVV10": {"on_each_member's_sign": {"agree": 3, "disagree": 0}, "on_each_pair's_order": {"agree": 3, "disagree": 0}, "mean_difference": 0.78, "mean_absolute_difference_as_percent_of_the_mean_size": 22.9, "mean_absolute_difference_in_changes_between_members_as_percent_of_their_mean_size": 8.1}}}, {"quantity": "the barrier to uniform reversal by the layered hexagonal structure, in meV per formula unit", "methods_and_checks": ["DFT, from structures that the learned potential PET-MAD proposed. Each semilocal functional has its own relaxations, and any other method is a single point on those of r²SCAN+rVV10. A barrier is its top over the starting state, so it leaves out the larger climb from any lower structure on the way. Barriers have no measured values. The nearest checks against measurements follow, for r²SCAN+rVV10. The steepest slope of a uniform reversal's energy against its polarisation, in stress-free cells, against alloy films' coercive fields: 4.0 times as large on 9 values (mark 50%). This missed our marks. In clamped AlScN it's 6 times. Films switch by nuclei and moving walls. That slope's relative changes, against those of coercive fields: the changes are 39% off; 12 of 14 go the right way. This met our marks."], "members": [{"member": "AlN", "r²SCAN+rVV10": 247.1, "r²SCAN": 256.2, "PBEsol": 212.8, "LDA": 212.2, "HSE06": 244.9}, {"member": "Al0.75Sc0.25N", "r²SCAN+rVV10": 149.3, "r²SCAN": 158.3, "PBEsol": 113.2, "LDA": 108.6, "HSE06": 146.7}, {"member": "Al0.67Sc0.33N", "r²SCAN+rVV10": 112.6, "r²SCAN": 122.5, "PBEsol": 77.0, "LDA": 70.1, "HSE06": 111.2}], "agreement": {"margin": 2.0, "all methods": {"on_each_member's_sign": {"agree": 3, "disagree": 0}, "on_each_pair's_order": {"agree": 3, "disagree": 0}}, "r²SCAN against r²SCAN+rVV10": {"on_each_member's_sign": {"agree": 3, "disagree": 0}, "on_each_pair's_order": {"agree": 3, "disagree": 0}, "mean_difference": 9.33, "mean_absolute_difference_as_percent_of_the_mean_size": 5.5, "mean_absolute_difference_in_changes_between_members_as_percent_of_their_mean_size": 0.7}, "PBEsol against r²SCAN+rVV10": {"on_each_member's_sign": {"agree": 3, "disagree": 0}, "on_each_pair's_order": {"agree": 3, "disagree": 0}, "mean_difference": -35.3, "mean_absolute_difference_as_percent_of_the_mean_size": 20.8, "mean_absolute_difference_in_changes_between_members_as_percent_of_their_mean_size": 1.3}, "LDA against r²SCAN+rVV10": {"on_each_member's_sign": {"agree": 3, "disagree": 0}, "on_each_pair's_order": {"agree": 3, "disagree": 0}, "mean_difference": -39.4, "mean_absolute_difference_as_percent_of_the_mean_size": 23.2, "mean_absolute_difference_in_changes_between_members_as_percent_of_their_mean_size": 5.7}, "HSE06 against r²SCAN+rVV10": {"on_each_member's_sign": {"agree": 3, "disagree": 0}, "on_each_pair's_order": {"agree": 3, "disagree": 0}, "mean_difference": -2.07, "mean_absolute_difference_as_percent_of_the_mean_size": 1.2, "mean_absolute_difference_in_changes_between_members_as_percent_of_their_mean_size": 0.9}}}, {"quantity": "the barrier on the lowest free path found, in meV per formula unit", "methods_and_checks": ["DFT, from structures that the learned potential PET-MAD proposed. Each semilocal functional has its own relaxations, and any other method is a single point on those of r²SCAN+rVV10. A barrier is its top over the starting state, so it leaves out the larger climb from any lower structure on the way. On a free path the rows of atoms needn't reverse in step, so its barrier depends on the cell's size. The main method is r²SCAN+rVV10. The other methods have only the saddle that is highest in the main one. Barriers have no measured values. The nearest checks against measurements follow, for r²SCAN+rVV10. The steepest slope of a uniform reversal's energy against its polarisation, in stress-free cells, against alloy films' coercive fields: 4.0 times as large on 9 values (mark 50%). This missed our marks. In clamped AlScN it's 6 times. Films switch by nuclei and moving walls. That slope's relative changes, against those of coercive fields: the changes are 39% off; 12 of 14 go the right way. This met our marks."], "members": [{"member": "AlN", "r²SCAN+rVV10": 91.5, "r²SCAN": 88.1, "PBEsol": 89.1, "LDA": 92.3, "HSE06": 88.8}, {"member": "Al0.75Sc0.25N", "r²SCAN+rVV10": 86.7, "r²SCAN": 83.8, "PBEsol": 82.6, "LDA": 85.0, "HSE06": 82.8}, {"member": "Al0.67Sc0.33N", "r²SCAN+rVV10": 66.9, "r²SCAN": 64.7, "PBEsol": 61.9, "LDA": 62.8, "HSE06": 63.1}], "agreement": {"margin": 2.0, "all methods": {"on_each_member's_sign": {"agree": 3, "disagree": 0}, "on_each_pair's_order": {"agree": 3, "disagree": 0}}, "r²SCAN against r²SCAN+rVV10": {"on_each_member's_sign": {"agree": 3, "disagree": 0}, "on_each_pair's_order": {"agree": 3, "disagree": 0}, "mean_difference": -2.83, "mean_absolute_difference_as_percent_of_the_mean_size": 3.5, "mean_absolute_difference_in_changes_between_members_as_percent_of_their_mean_size": 4.9}, "PBEsol against r²SCAN+rVV10": {"on_each_member's_sign": {"agree": 3, "disagree": 0}, "on_each_pair's_order": {"agree": 3, "disagree": 0}, "mean_difference": -3.83, "mean_absolute_difference_as_percent_of_the_mean_size": 4.7, "mean_absolute_difference_in_changes_between_members_as_percent_of_their_mean_size": 10.6}, "LDA against r²SCAN+rVV10": {"on_each_member's_sign": {"agree": 3, "disagree": 0}, "on_each_pair's_order": {"agree": 3, "disagree": 0}, "mean_difference": -1.67, "mean_absolute_difference_as_percent_of_the_mean_size": 2.7, "mean_absolute_difference_in_changes_between_members_as_percent_of_their_mean_size": 19.9}, "HSE06 against r²SCAN+rVV10": {"on_each_member's_sign": {"agree": 3, "disagree": 0}, "on_each_pair's_order": {"agree": 3, "disagree": 0}, "mean_difference": -3.47, "mean_absolute_difference_as_percent_of_the_mean_size": 4.2, "mean_absolute_difference_in_changes_between_members_as_percent_of_their_mean_size": 4.9}}}, {"quantity": "the polarisation that reverses by the layered hexagonal structure, in μC/cm²", "methods_and_checks": ["DFT, from structures that the learned potential PET-MAD proposed. Each semilocal functional has its own relaxations, and any other method is a single point on those of r²SCAN+rVV10. The nearest checks against measurements follow, for r²SCAN+rVV10. The polarisation, against the remanent one of AlScN, AlBN, AlYN, AlGdN, GaScN and ZnMgO films: 7% off on 15 values (mark 10%); the changes are 37% off; 6 of 6 go the right way. This met our marks."], "members": [{"member": "AlN", "r²SCAN+rVV10": 136.6, "r²SCAN": 136.4, "PBEsol": 135.5, "LDA": 137.7}, {"member": "Al0.75Sc0.25N", "r²SCAN+rVV10": 118.4, "r²SCAN": 118.8, "PBEsol": 117.0, "LDA": 117.9}, {"member": "Al0.67Sc0.33N", "r²SCAN+rVV10": 108.9, "r²SCAN": 109.7, "PBEsol": 106.7, "LDA": 106.9}], "agreement": {"margin": 0.3, "all methods": {"on_each_member's_sign": {"agree": 3, "disagree": 0}, "on_each_pair's_order": {"agree": 3, "disagree": 0}}, "r²SCAN against r²SCAN+rVV10": {"on_each_member's_sign": {"agree": 3, "disagree": 0}, "on_each_pair's_order": {"agree": 3, "disagree": 0}, "mean_difference": 0.333, "mean_absolute_difference_as_percent_of_the_mean_size": 0.4, "mean_absolute_difference_in_changes_between_members_as_percent_of_their_mean_size": 3.6}, "PBEsol against r²SCAN+rVV10": {"on_each_member's_sign": {"agree": 3, "disagree": 0}, "on_each_pair's_order": {"agree": 3, "disagree": 0}, "mean_difference": -1.57, "mean_absolute_difference_as_percent_of_the_mean_size": 1.3, "mean_absolute_difference_in_changes_between_members_as_percent_of_their_mean_size": 4.0}, "LDA against r²SCAN+rVV10": {"on_each_member's_sign": {"agree": 3, "disagree": 0}, "on_each_pair's_order": {"agree": 3, "disagree": 0}, "mean_difference": -0.467, "mean_absolute_difference_as_percent_of_the_mean_size": 1.0, "mean_absolute_difference_in_changes_between_members_as_percent_of_their_mean_size": 11.2}}}]}